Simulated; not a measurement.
{"formula": "LaMgFe2Al7", "space_group": "Pbam", "property": "electric field gradients and quadrupole couplings", "method": {"name": "r²SCAN", "program": "dft", "known_error": "In our tests on 74 crystals, none a known magnet or with a U, 83 quadrupole couplings lay typically 10% from the measured ones, but small ones can be far off, and in four salts with nearly degenerate d orbitals Fe's Mössbauer splittings were mostly 1.6 to 3 times too large."}, "notes": ["The gradients are for atoms at rest. Vzz is the tensor's principal value of largest size. A coupling is the size of eQVzz/h, for the isotope's tabulated quadrupole moment Q (Stone, IAEA, INDC(NDS)-0833, 2021). A site's number counts its element's sites in the structure's order.", "The gradients are those of the magnetic state, whose order, uneven filling of the orbitals or slight distortion can give a site a gradient or an asymmetry that the structure's symmetry forbids. Where it makes a site's atoms differ, the largest is given. An NQR line leaves out the hyperfine field of that order, which would split it.", "The remaining notes are on the crystal's structure and ground state.", "r²SCAN puts the magnetic metals Cr, Fe and Co too low in energy beside many of their compounds, so one that has been made can seem unstable, most of all where that element is among its competing phases.", "r²SCAN can give a metal moments that are too large, or that the real one lacks, and can choose the wrong order."], "caution": "Some of these results are doubtful; see the notes after them.", "structure": {"cell": {"a": 12.929, "b": 14.544, "c": 4.029}, "sites": [["La", "4g", 0.163, 0.1812, 0], ["Mg", "4g", 0.171, 0.4512, 0], ["Fe", "4g", 0.0319, 0.5886, 0], ["Fe", "4g", 0.1366, 0.8971, 0], ["Al", "2a", 0, 0, 0], ["Al", "2d", 0, 0.5, 0.5], ["Al", "4g", 0.0889, 0.7429, 0], ["Al", "4h", 0.0215, 0.866, 0.5], ["Al", "4h", 0.0496, 0.3229, 0.5], ["Al", "4h", 0.1549, 0.619, 0.5], ["Al", "4h", 0.1621, 0.0038, 0.5], ["Al", "4h", 0.2242, 0.8245, 0.5]], "relaxed_in": "r²SCAN", "starting_structure": "a calculated one from the Materials Project"}, "values": {"sites": {"La": {"Vzz_1e21_V_per_m2": -9.0, "asymmetry": 0.36, "isotope": "139La", "quadrupole_coupling_size_MHz": 44.8, "highest_NQR_line_MHz": 9.48}, "Mg": {"Vzz_1e21_V_per_m2": -2.88, "asymmetry": 0.27, "isotope": "25Mg", "quadrupole_coupling_size_MHz": 13.8, "highest_NQR_line_MHz": 4.1}, "Fe1": {"Vzz_1e21_V_per_m2": 1.66, "asymmetry": 0.02}, "Fe2": {"Vzz_1e21_V_per_m2": -1.17, "asymmetry": 0.06}, "Al1": {"Vzz_1e21_V_per_m2": -5.11, "asymmetry": 0.01, "Vzz_axis": "towards a neighbouring Fe", "isotope": "27Al", "quadrupole_coupling_size_MHz": 18.1, "highest_NQR_line_MHz": 5.44}, "Al2": {"Vzz_1e21_V_per_m2": 4.31, "asymmetry": 0.86, "Vzz_axis": "at 89° to its shortest bond (to Fe)", "isotope": "27Al", "quadrupole_coupling_size_MHz": 15.3, "highest_NQR_line_MHz": 4.14}, "Al3": {"Vzz_1e21_V_per_m2": -4.71, "asymmetry": 0.01, "Vzz_axis": "towards a neighbouring Fe", "isotope": "27Al", "quadrupole_coupling_size_MHz": 16.7, "highest_NQR_line_MHz": 5.01}, "Al4": {"Vzz_1e21_V_per_m2": 1.9, "asymmetry": 0.36, "Vzz_axis": "at 89° to its shortest bond (to Fe)", "isotope": "27Al", "quadrupole_coupling_size_MHz": 6.74, "highest_NQR_line_MHz": 1.97}, "Al5": {"Vzz_1e21_V_per_m2": 1.55, "asymmetry": 0.07, "Vzz_axis": "at 85° to its shortest bond (to Fe)", "isotope": "27Al", "quadrupole_coupling_size_MHz": 5.51, "highest_NQR_line_MHz": 1.65}, "Al6": {"Vzz_1e21_V_per_m2": 1.79, "asymmetry": 0.18, "Vzz_axis": "at 89° to its shortest bond (to Fe)", "isotope": "27Al", "quadrupole_coupling_size_MHz": 6.33, "highest_NQR_line_MHz": 1.89}, "Al7": {"Vzz_1e21_V_per_m2": 2.02, "asymmetry": 0.27, "Vzz_axis": "at 90° to its shortest bond (to Fe)", "isotope": "27Al", "quadrupole_coupling_size_MHz": 7.15, "highest_NQR_line_MHz": 2.11}, "Al8": {"Vzz_1e21_V_per_m2": 2.42, "asymmetry": 0.34, "Vzz_axis": "at 88° to its shortest bond (to Fe)", "isotope": "27Al", "quadrupole_coupling_size_MHz": 8.57, "highest_NQR_line_MHz": 2.52}}}, "ground_state": {"method": "r²SCAN", "program": "dft", "energy_above_hull_meV_per_atom": 10, "magnetic_order": "antiferromagnetic"}, "notes_on_the_results": {"notes": ["By Löwdin's projections, Al1's p orbital along the axis of Vzz holds 0.86 electrons, and the two across it 0.67 each on average; Al2's p orbital along the axis of Vzz holds 0.79 electrons, and the two across it 0.93 each on average; Al3's p orbital along the axis of Vzz holds 0.87 electrons, and the two across it 0.67 each on average. These counts move charge from anions to cations, so they compare only between sites with like neighbours, and to about 0.03 electron. In our tests an imbalance of under 0.2 electron followed the gradient poorly.", "At La, Mg, Fe1 and Fe2, a coarser mesh of k-points may change the gradient by up to a quarter, or by 0.04 × 10²¹ V/m² where it is small.", "Where the asymmetry is near 1, Vzz's sign and axis say little."]}, "run_times": {"this_property": ["r²SCAN single point with electric field gradients, 2 runs (88 atoms, spin-polarised): 3.4 min (72 k-points) and 3.9 min (54 k-points) on 16 vCPUs (AMD EPYC).", "r²SCAN single point (88 atoms, 60 k-points, spin-polarised): 8.2 min on 16 vCPUs (Intel Xeon).", "Together these used 4.1 vCPU-hours."]}}